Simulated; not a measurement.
{"formula": "Ag3VSe2S2", "space_group": "Cmm2", "property": "piezoelectric response", "method": {"name": "r²SCAN+rVV10, from the Berry phases and stresses of strained cells, the Born charges and the vibrations at Γ, at 0 K, with the response to a field in r²SCAN", "program": "dft", "known_error": "In our tests of r²SCAN on three crystals like wurtzite, d₃₃ was 2 to 20% from the measured one, and a soft crystal's coefficients, or those whose electrons' and atoms' parts largely cancel, can be much further off."}, "notes": ["The coefficients are the independent ones of one domain, in Voigt's notation, with x along a and y in the plane of a and b. e is for a held strain, and d for a free crystal. Both change sign in the inverted crystal.", "The remaining notes are on the crystal's structure and ground state.", "r²SCAN+rVV10 puts Cu's and Ag's filled d levels too high, so such a compound's gap is typically 0.6 to 1.1 eV too narrow, and can close."], "structure": {"cell": {"a": 8.184, "b": 8.775, "c": 5.996}, "sites": [["Ag", "2a", 0, 0, 0], ["Ag", "4c", 0.25, 0.25, 0.5033], ["V", "2a", 0, 0, 0.4994], ["Se", "4d", 0.2411, 0, 0.7286], ["S", "4e", 0, 0.2061, 0.2837]], "relaxed_in": "r²SCAN+rVV10", "starting_structure": "a calculated one from the Open Quantum Materials Database"}, "values": {"largest_longitudinal_e_C_per_m2": 0.1, "largest_longitudinal_d_pC_per_N": 9.9, "largest_shear_d_pC_per_N": 18.4, "size_of_hydrostatic_d_pC_per_N": 1.1, "largest_longitudinal_g_mV_m_per_N": 174, "largest_thickness_coupling_k2_percent": 0.5, "largest_shear_thickness_coupling_k2_percent": 2.8, "largest_clamped_film_e31f_C_per_m2": 0.15, "largest_harvesting_figure_GPa": 0.39, "e_C_per_m2": {"e15": 0.08, "e24": -0.09, "e31": 0.08, "e32": -0.06, "e33": 0.0}, "d_pC_per_N": {"d15": 18.4, "d24": -18.3, "d31": 7.4, "d32": -6.3, "d33": 0.1}, "elastic_constants_GPa": {"C11": 33.9, "C12": 26.5, "C13": 12.6, "C22": 41.1, "C23": 15.1, "C33": 48.7, "C44": 5.0, "C55": 4.1, "C66": 17.5}}, "ground_state": {"method": "r²SCAN+rVV10", "program": "dft", "energy_above_hull_meV_per_atom": 102, "magnetic_order": "none"}, "notes_on_the_results": {"notes": ["The longitudinal e is largest in size along (x, y, z) = (0.00, 0.82, 0.58), at −0.10 C/m². Of that, +0.14 comes from the electrons with the atoms held, and −0.24 from the atoms' shifts.", "A plate's most nearly longitudinal thickness vibration has a coupling k² of up to 0.5%, with the plate's normal along (x, y, z) = (0.82, 0.00, 0.57). Along it, the static permittivity with the cell held is 6.3, and the stiffness against stretching is 30 GPa. A shear thickness vibration's k² is up to 2.8%, with the normal along b. Its motion is along (x, y, z) = (0.00, 0.00, 1.00), with an e of 0.09 C/m² in size and a stiffness at zero field of 5.0 GPa. The static permittivity along that normal is 6.7.", "In a film that its substrate holds in the plane, the transverse coefficient e₃₁,f, which is the charge on its faces for a stretch in the plane, is up to 0.15 C/m² in size, with the film's normal along (x, y, z) = (0.26, 0.89, 0.37). With that normal, e₃₁,f is +0.15 C/m² for a stretch along (x, y, z) = (0.35, −0.45, 0.82), against +0.05 for one across that. Of the +0.15, −0.20 comes from the electrons with the atoms held, and +0.35 from the atoms' shifts, to which the vibration at 397 cm⁻¹ (53% V and 46% S, by kinetic energy) gives +0.21. The harvesting figure e₃₁,f²/ε is up to 0.39 GPa, with the normal along (x, y, z) = (0.29, 0.88, 0.38), where the film's relative permittivity is 6.7.", "In size, the largest longitudinal d is 9.9 pC/N, along (x, y, z) = (0.82, 0.00, 0.58). The largest voltage coefficient g of a plate with electrodes on its faces, which is d over the free crystal's permittivity, both along its normal, is 174 mV m/N, along (x, y, z) = (0.82, 0.00, 0.58). The largest shear coefficient of any cut is 18.4 pC/N in size, with the field along a, and the shear in a plane that contains the field. The hydrostatic coefficient, which is the polarisation that an equal pressure on all sides gives, is 1.1 pC/N in size. For a field along the polar axis, in whichever sense gives the larger result, the least of the three principal strain coefficients is −6.3 pC/N."]}, "run_times": {"this_property": ["r²SCAN+rVV10 finite-difference Γ-point phonons with their ground state (8 atoms, 108 k-points): 73 s on 16 vCPUs (AMD EPYC).", "r²SCAN DFPT permittivity and Born charges with their ground state (8 atoms, 108 k-points, further k-points of its own for the field's response): 19 s on 16 vCPUs (AMD EPYC).", "r²SCAN+rVV10 single point with Berry-phase polarisation, 7 runs (8 atoms, 6×6×6 k-mesh): 32 to 57 s each on 4 vCPUs, summing to 5.0 min.", "Together these used 44 vCPU-minutes."]}}